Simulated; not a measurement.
{"formula": "YBiPuO2", "space_group": "I4mm", "property": "relaxed structure and formation energy", "method": {"name": "r²SCAN", "program": "dft", "known_error": "On compounds of Pa to Cm in our tests, with or without rVV10, it missed over 50 measured formation enthalpies by 0.07 to 0.08 eV per atom and 147 volumes by 2.2% on average."}, "notes": ["A learned potential took the relaxation's first steps, and DFT finished it. No distortion of lower symmetry was looked for, except any that an order of spins or orbitals brings, so the crystal may be unstable against one.", "The values with spin–orbit coupling rest on a further run, with no atom moved and the spins started along c. All the others leave it out. With Pa to Cm we haven't tested the coupling's effect on the formation energy against measurement, and it can differ much between functionals and between programs.", "The hull is built from a list of measured and predicted phases of these elements, in the same method. Most of those were relaxed by a learned potential and then loosely by DFT, which in a few left the potential's cell as it was.", "In our tests the cohesive energies of 22 transition metals missed by 0.4 eV per atom on average, and a compound carries its elements' errors in proportion.", "In our tests the cohesive energies of Th to Cm missed by up to 1 eV per atom.", "Without spin–orbit coupling, which lowers free atoms of Tl, Pb, Bi and Po, the cohesive energy is too high.", "The density takes Pu's mass number as 244.", "The states at the Fermi level are averaged over about 0.1 eV.", "Our list of phases has no other structure of this formula, so none was compared.", "A partly filled 5f shell has several states in r²SCAN, and a calculation can end in one that is up to 0.1 eV per atom above the lowest, with another gap and another ranking of the magnetic orders. In our tests, r²SCAN's volumes for metals with moments on plutonium ran from 6% too small to 10% too large.", "The moments on plutonium are the spins alone, without the orbital moment, which opposes the spin and is usually as large or larger. The real moments on plutonium, and their order, may be quite different, and in many such metals they vanish. With five 5f electrons plutonium's real moment is about 1 μB at most, and with six it is zero, so a larger spin here doesn't mean a larger real moment.", "Plutonium has no stable isotope, so this crystal is radioactive.", "DFT can miss strong correlation in the 5f bands of plutonium, so the real states at the Fermi level may be quite different.", "Without a U, r²SCAN can turn an insulating oxide or halide with moments into a metal.", "r²SCAN can give a metal moments that are too large, or that the real one lacks, and can choose the wrong order."], "caution": "Some of these results are doubtful; see the notes after them.", "values": {"formation_energy_eV_per_atom": -2.761, "energy_above_hull_meV_per_atom": 2, "cohesive_energy_eV_per_atom": 5.83, "band_gap_eV": 0.0, "states_at_fermi_level_per_eV_per_atom": 0.53, "unenhanced_sommerfeld_coefficient_mJ_per_K2_per_mol_of_atoms": 1.24, "density_g_per_cm3": 9.31, "volume_Å3_per_atom": 20.48, "magnetic_order": "ferromagnetic", "kind_of_order_is_decided_in_this_method": false, "net_moment_μB_per_formula_unit": 4.85, "formation_energy_with_spin_orbit_eV_per_atom": -2.769, "band_gap_with_spin_orbit_eV": 0.0, "states_at_fermi_level_with_spin_orbit_per_eV_per_atom": 0.4, "dimensions_of_bonding": 3, "is_polar": true, "nearest_neighbours_Å": {"Y–O": 2.24, "Pu–O": 2.3, "Bi–Pu": 3.52}, "neighbours": {"Y": "4 O at 2.24 Å, 4 Bi at 3.53 Å and 4 Pu at 3.61 Å", "Bi": "4 Pu at 3.52 Å and 4 Y at 3.53 Å", "Pu": "4 O at 2.30 Å, 4 Bi at 3.52 Å and 4 Y at 3.61 Å", "O": "2 Y at 2.24 Å and 2 Pu at 2.30 Å"}, "shortest_distances_of_other_pairs_Å": {"Y–Y": 3.91, "Bi–Bi": 3.91, "Pu–Pu": 3.91}, "lowest_mixture_of_other_formulas": [{"formula": "BiPu2O2", "space_group": "I4/mmm", "share_of_atoms": 0.5, "formation_energy_eV_per_atom": -2.582, "structure_is_by_analogy": true}, {"formula": "Y2BiO2", "space_group": "I4/mmm", "share_of_atoms": 0.5, "formation_energy_eV_per_atom": -2.944, "structure_is_from": "the Materials Project"}], "energy_above_that_mixture_meV_per_atom": 2}, "structure": {"cell": {"a": 3.907, "c": 13.418}, "sites": [["Y", "2a", 0, 0, 0], ["Bi", "2a", 0, 0, 0.336], ["Pu", "2a", 0, 0, 0.6731], ["O", "4b", 0, 0.5, 0.0823]], "relaxed_in": "r²SCAN", "before_relaxation": {"source": "a calculated one from the Alexandria database", "space_group": "I4mm", "cell": {"a": 3.922, "c": 13.314}, "sites": [["Y", "2a", 0, 0, 0], ["Bi", "2a", 0, 0, 0.3349], ["Pu", "2a", 0, 0, 0.6742], ["O", "4b", 0, 0.5, 0.0845]]}}, "notes_on_the_results": {"notes": ["Through its 4 O, Y shares edges with 4 Pu, and corners with 4 Y (Y–O–Y 121°). Through its 4 O, Pu shares edges with 4 Y, and corners with 4 Pu (Pu–O–Pu 116°). That count leaves out Bi.", "The formation energy is relative to hcp Y (ferromagnetic in r²SCAN, unlike the real metal; the moments lower that metal by about 40 meV per Y atom), rhombohedral Bi, distorted δ-Pu (not its usual form, antiferromagnetic in r²SCAN, unlike the real metal) and O₂ molecules.", "The magnetic order is undecided, since an order that lay near or below parallel spins in rougher runs has no final run on this structure.", "A distortion to a lower symmetry strains the crystal by up to 0.4% and shifts atoms by up to 0.04 Å, which is averaged out in the structure that is given. Before that averaging, Pu has 4 O (1 at 2.27, 2 at 2.30 and 1 at 2.34 Å)."]}, "run_times": {"relaxation_and_ground_state": ["The learned potential PET-OMat, first guess at the structure, which DFT may not use (5 atoms): 7 s on 4 vCPUs (Intel Xeon).", "r²SCAN single point, 13 runs (spin-polarised): from 19 s (5 atoms, 147 k-points, light settings) to 3.6 min (10 atoms, 64 k-points, light settings) on 4 vCPUs (Intel Xeon), summing to 14 min.", "r²SCAN single point, 5 runs (spin-polarised): from 37 s (5 atoms, 972 k-points) to 6.2 min (10 atoms, 525 k-points) on 16 vCPUs, summing to 17 min.", "r²SCAN relaxation (5 atoms, 400 k-points, spin-polarised, 7 steps): 3.8 min on 4 vCPUs (Intel Xeon).", "r²SCAN relaxation, 4 runs (spin-polarised): from 2.0 min (5 atoms, 392 k-points, 11 steps) to 6.5 min (10 atoms, 200 k-points, 6 steps) on 16 vCPUs, summing to 18 min.", "r²SCAN relaxation (10 atoms, 525 k-points, spin-polarised, 7 steps): 16 min on 32 vCPUs (Intel Xeon).", "r²SCAN relaxation, with its SCF unconverged, 2 runs (10 atoms, spin-polarised): 93 s (200 k-points) and 2.2 min (525 k-points) on 16 vCPUs.", "r²SCAN single point with band energies (5 atoms, 972 k-points, bands at 572 k-points, spin-polarised): 2.2 min on 16 vCPUs (Intel Xeon).", "r²SCAN single point with density of states (5 atoms, 192 k-points, 1,536-point k-mesh for the density of states, spin-polarised): 36 s on 16 vCPUs (Intel Xeon).", "r²SCAN+SOC single point with density of states (5 atoms, 192 k-points, 1,536-point k-mesh for the density of states): 2.5 min on 16 vCPUs (Intel Xeon).", "Together these used 22 vCPU-hours."]}}